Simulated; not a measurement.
{"formula": "NaCo2O4", "space_group": "Pmmn", "property": "orbital make-up of the electronic states", "method": {"name": "r²SCAN+U (U = 2.3 eV on Co), with Löwdin's projections of the states", "program": "our DFT code", "known_error": "In our tests on eleven compounds of Cr to Ni, VASP's U, which acts on other orbitals than our DFT code's, gave the d states 1 to 9 points more of the valence edge, in one made the lowest empty state another band's, and moved the d states' centre up by up to 0.4 eV and the anion's p down by up to 0.6 in the five where those were compared, while another choice of orbitals often changes a share by 10 to 60% of itself."}, "notes": ["Our DFT code projects the states on free atoms' orbitals, made orthogonal by Löwdin's method, and our own script averages over energy, so counts and shares are approximate.", "A shell's centre is the mean energy of the middle 80% of its filled states, over all its element's atoms, and its marks are the means around their 10% and 90% points. Its count includes its share of the bonds, so a formally empty shell has one too.", "What a shell has below the lowest energy that is counted, as in the 2s bands of N, O and F, is left out, so its count can be short.", "Energies are from the valence-band top, and states are counted down to −12 eV. A shell may have gaps between its marks, so its centre is a mean and needn't be a level. Weight in a distant band can pull a mark far out, and the centre too.", "The U lowers the filled states of the shell that it acts on and raises the empty ones, so these figures depend on its size.", "The shares of the highest filled and the lowest empty state are means over any states that are degenerate with them. Those within 0.3 eV can differ, since a flatter band nearby can outweigh that state.", "The rest of the states lies in shells that aren't named, such as most elements' outer s, or in no orbital, as between the atoms. Most metals' empty p shells aren't projected on, so their neighbours' counts and shares take in part of that weight.", "The remaining notes are on the crystal's structure and ground state.", "In our tests on oxides, the gap in r²SCAN with a U missed measured ones by 0.5 eV on average, and was about as often too wide as too narrow.", "r²SCAN+U can choose the wrong magnetic order, or give one to a crystal that really has none."], "caution": "The crystal's structure or ground state is in some doubt; see the notes after the results.", "values": {"filled_shells": {"Co 3d": {"electrons_per_atom": 7.0, "centre_eV": -2.84, "lower_mark_eV": -5.9, "upper_mark_eV": -0.5}, "O 2p": {"electrons_per_atom": 4.9, "centre_eV": -3.22, "lower_mark_eV": -5.8, "upper_mark_eV": -0.8}}, "shares_within_0.3_eV_of_the_valence_band_top_percent": {"Co 3d": 57, "O 2p": 42, "the rest": 1}, "shares_within_0.3_eV_of_the_conduction_band_bottom_percent": {"Co 3d": 78, "O 2p": 19, "the rest": 3}, "shares_of_the_highest_filled_state_percent": {"Co 3d": 61, "O 2p": 38, "the rest": 1}, "shares_of_the_lowest_empty_state_percent": {"Co 3d": 69, "O 2p": 25, "the rest": 6}}, "structure": {"origin_choice": 2, "cell": {"a": 5.625, "b": 11.051, "c": 4.845}, "sites": [["Na", "2a", 0.25, 0.25, 0.1551], ["Na", "2b", 0.25, 0.75, 0.4821], ["Co", "4c", 0, 0, 0], ["Co", "4e", 0.25, 0.0026, 0.5015], ["O", "4e", 0.25, 0.0882, 0.8401], ["O", "4e", 0.25, 0.5857, 0.1667], ["O", "8g", 0.0014, 0.5892, 0.6708]], "relaxed_in": "r²SCAN+U (U = 2.3 eV on Co)", "starting_structure": "a calculated one from the Materials Project"}, "ground_state": {"method": "r²SCAN+U", "program": "our DFT code", "energy_above_hull_meV_per_atom": 0, "magnetic_order": "antiferromagnetic"}, "notes_on_the_results": {"notes": ["The remaining notes are on the crystal's structure and ground state.", "The electrons with a U may settle in several states, and this is the lowest that a search found in this cell."]}, "run_times": {"this_property": ["Our DFT code, r²SCAN+U single point with density of states (56 atoms, 45 k-points, 300-point k-mesh for the density of states, spin-polarised): 4.0 min on 16 vCPUs (AMD EPYC)."]}}